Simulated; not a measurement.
{"formula": "Zn2SiO4", "space_group": "Pnma", "property": "point defect", "of": {"defect": "Si on Zn's site"}, "method": {"name": "DD-RSH-CAM supercell at one k-point, with the atoms held where r²SCAN left them after a search in PBEsol, and corrected for its size", "program": "VASP 6.6.1, with our DFT code for the band gap and the permittivities, and pydefect 0.10.1 for the correction", "known_error": "This sort of defect wasn't checked systematically, but donors' levels deeper than 0.1 eV were 0.4 eV from measured ones on average, and anion vacancies' 0.2 eV."}, "notes": ["Charges from +2 to 0 were calculated, in a supercell of 112 atoms whose images lie 12.1 Å apart. There, at one mean-value k-point, away from Γ, VASP relaxed twelve defect structures with PBEsol, and then, with r²SCAN, the best at each charge that the defect held. A relaxation stops, often at its first step in the second functional, once it is predicted to gain under 4 meV more in the first or 8 meV in the second, and that gain is counted. One that runs out of steps may have up to 50 meV left. The size correction (after Kumagai and Oba) uses a static permittivity of 6.2 to 6.8 by axis.", "Only the nearest neighbours are listed, so longer bonds may be left out.", "In our tests on nine oxides of Zn, Cd or main-group metals, DD-RSH-CAM's gap was always wider than the measured one, by 0.7 eV on average. So this gap may be too wide, and levels may lie nearer one edge or both than is given.", "The remaining notes are on the crystal's structure and ground state.", "The measured crystal that matches it was made under high pressure, and may be only metastable at normal pressure.", "A real form can lie above another if it is made at high pressure or temperature. DFT can also misrank two forms, as r²SCAN puts rutile above anatase, and hcp Co above bcc.", "The gap in r²SCAN is typically 20 to 30% too narrow, by our tests."], "caution": "Some of these results are doubtful; see the notes after them.", "values": {"host_band_gap_eV": 7.05, "stable_charges": null, "transition_levels": [{"charges": "+2/0", "above_valence_band_eV": null, "below_conduction_band_eV": null}]}, "structure": {"cell": {"a": 10.279, "b": 6.657, "c": 5.064}, "sites": [["Zn", "8d", 0.156, 0.0004, 0.1755], ["Si", "4c", 0.4079, 0.25, 0.1767], ["O", "4c", 0.0606, 0.25, 0.2383], ["O", "4c", 0.3878, 0.25, 0.8567], ["O", "8d", 0.1629, 0.5497, 0.795]], "relaxed_in": "r²SCAN", "starting_structure": "a measured one from the Crystallography Open Database"}, "ground_state": {"method": "r²SCAN", "program": "our DFT code", "energy_above_hull_meV_per_atom": 14, "magnetic_order": "none"}, "notes_on_the_results": {"notes": ["VASP then ran DD-RSH-CAM on three of the defect's structures and on the perfect cell, with the atoms held. Those are the states that were stable in r²SCAN or might become so, and the hybrid hasn't tested any other charge. The valence-band top is the perfect cell's highest level, moved by r²SCAN's step from its k-point to the true top, and the gap of 7.1 eV is DD-RSH-CAM's by our DFT code. DD-RSH-CAM's share of exact exchange falls from 100% at short range to 33% at long range, which is the inverse of the crystal's electronic permittivity, and is half way between at 0.3 Å.", "As the Fermi level rises through the gap, the defect's charge seems to go from +2 to 0. (+2/0) isn't settled: at a charge of +1, no state was found that holds its electron, but with a calculated band mass of 0.38 free-electron masses that would be bound too tightly for a hydrogen-like model. Whatever that state's energy, the charges +2 and 0 cross 6.30 eV above the valence-band top and 0.76 eV below the conduction-band bottom. The charge of 0 may not be stable at all, since the state at a charge of +1 may lie lower. No negative state was found to be stable in the gap.", "Counting from the valence-band top, the study from r²SCAN's energies, in HSE06's gap of 4.7 eV, has (+2/+1) not settled; (+1/0) not settled. Not all of that study's levels are settled.", "At a charge of +2, it has 4 O at 1.65 Å, where Zn had 4 O at 1.96 to 1.98 Å. At a charge of 0, it has 3 O at 1.77 to 1.81 Å, where Zn had 4 O at 1.96 to 1.98 Å (of which 1 O is now 2.93 Å away), and one O atom has moved 1.1 Å away from the defect's site.", "In DD-RSH-CAM some of the charge is in a band at a charge of +1, so that state is left out.", "At a charge of +2, DD-RSH-CAM leaves a force of 0.7 eV/Å, net of any in the perfect cell, on an atom, so that state might gain up to some tenths of an eV by relaxing.", "No run was made at a negative charge, since the search stops where PBEsol shows no level of the defect's own for more electrons, so such a state isn't ruled out.", "These further numbers aren't settled. A state at a charge of +1 isn't counted, since some of the charge is in a band. If it is counted, then by DD-RSH-CAM's own states, at +2, +1 and 0, (+2/+1) lies 0.81 eV below the conduction-band bottom, and (+1/0) lies 0.70 eV below the conduction-band bottom. The energy of so spread an electron depends on the cell. At its one k-point, the perfect crystal's lowest empty level lies 0.44 eV above the conduction-band bottom, and the electron gains up to 0.53 eV by exchange with itself.", "The remaining notes are on the crystal's structure and ground state.", "The crystal lies 14 meV per atom above another structure of this formula, a measured one (COD 9007627) in space group R-3."]}, "run_times": {"this_property": ["Our DFT code, r²SCAN DFPT permittivity and Born charges with their ground state (28 atoms, 36 k-points, further k-points of its own for the field's response): 27 s on 16 vCPUs (AMD EPYC).", "Our DFT code, RPA@r²SCAN dielectric matrix at one q-point with its ground state (28 atoms, 2 k-points, 1,446 empty bands, 150 eV screening cutoff): 46 s on 16 vCPUs (AMD EPYC).", "Our DFT code, DD-RSH-CAM single point (28 atoms, 18 k-points): 70 s on 16 vCPUs (AMD EPYC).", "Our DFT code, r²SCAN single point (28 atoms, 36 k-points): 15 s on 4 vCPUs (AMD EPYC).", "Our DFT code, HSE06 single point (28 atoms, 18 k-points): 49 s on 16 vCPUs (AMD EPYC).", "Our DFT code, r²SCAN single point with band energies (28 atoms, 64 k-points, bands at 4 k-points): 20 s on 4 vCPUs (AMD EPYC).", "Our DFT code, r²SCAN DFPT Γ-point phonons, permittivity and Born charges with their ground state (28 atoms, 36 k-points, further k-points of its own for the field's response): 82 s on 16 vCPUs (AMD EPYC).", "pydefect, finite-size charge corrections, 10 runs: 2 to 3 s each on 4 vCPUs (AMD EPYC), summing to 25 s.", "Its runs, timed or not, include those on the perfect crystal, and the semilocal search for the defect's structures."]}}